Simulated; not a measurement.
{"formula": "Cs3O(NO2)", "space_group": "I4cm", "property": "Bader charges", "method": {"name": "r²SCAN, with Bader's analysis of the density", "program": "our DFT code", "known_error": "In our tests on over 100 crystals, our DFT code's and VASP's mean charges of an element differed by 0.01 e in the median, and by about 0.3 e at most, in perchlorates, where our DFT code's match a calculation with all the electrons."}, "notes": ["Sites are numbered by element in the order of the structure's list, and are given only where an element's atoms differ by 0.05 e or more.", "A Bader charge is not an oxidation state: in a salt it's usually smaller, and in an alloy it also counts how the atoms share the space.", "Our own script averages the atoms' charges, and gives any maximum of the density on a bond between two like atoms of a non-metal or metalloid to those atoms."], "caution": "The crystal's structure or ground state is in some doubt; see the notes after the results.", "structure": {"cell": {"a": 7.855, "c": 11.881}, "sites": [["Cs", "4a", 0, 0, 0], ["Cs", "8c", 0.1822, 0.6822, 0.2405], ["N", "4b", 0.5, 0, 0.4717], ["O", "4a", 0, 0, 0.2691], ["O", "8c", 0.096, 0.596, 0.5283]], "relaxed_in": "r²SCAN", "starting_structure": "a calculated one from the Open Quantum Materials Database"}, "values": {"mean_charges_e": {"Cs": 0.8, "N": 0.43, "O": -0.95}, "charges_of_unlike_sites_e": {"O1": -1.47, "O2": -0.69}, "mean_basin_volumes_Å3": {"Cs": 37.4, "N": 13.7, "O": 18.3}}, "ground_state": {"method": "r²SCAN", "program": "our DFT code", "energy_above_hull_meV_per_atom": 11, "magnetic_order": "none"}, "notes_on_the_results": {"notes": ["The remaining notes are on the crystal's structure and ground state.", "In r²SCAN, a gap as narrow as this crystal's is often half the real one, or less."]}, "run_times": {"this_property": ["Our DFT code, r²SCAN single point with Bader charges (14 atoms, 5×5×5 k-mesh): 23 s on 4 vCPUs (Intel Xeon)."]}}